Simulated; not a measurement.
{"formula": "Sc2CBr2", "space_group": "R-3m", "property": "effective masses", "method": {"name": "r²SCAN+rVV10 without spin–orbit coupling or phonons, as the bare bands' conductivity masses, averaged over each edge's carriers at 300 K", "program": "The DFT code and BoltzTraP2 26.3.1", "known_error": "In our tests against HSE06 with spin–orbit coupling, r²SCAN's mean masses were 8% off for the electrons of 12 semiconductors and 13% off for the holes of nine, which were mostly too light."}, "notes": ["A carrier's mass is the harmonic mean over directions.", "The distance to the next band is the least at one k-point, among the states within 0.1 eV of the edge.", "Spin–orbit coupling splits a degenerate valence top, and can make the holes' density-of-states mass lighter.", "Coordinates of k are in the reciprocal axes of the conventional cell."], "caution": "The crystal's structure or ground state is in some doubt; see the notes after the results.", "structure": {"cell": {"a": 3.504, "c": 28.023}, "sites": [["Sc", "6c", 0, 0, 0.3765], ["C", "3a", 0, 0, 0], ["Br", "6c", 0, 0, 0.225]], "relaxed_in": "r²SCAN+rVV10", "starting_structure": "a calculated one, made by putting other elements into a structure from the Materials Project or the Crystallography Open Database and relaxing it with the learned potential PET-OMat"}, "values": {"electron_mass_mₑ": 0.66, "electron_masses_by_direction_mₑ": {"in the ab plane": 0.45, "along c": 8.7}, "electron_density_of_states_mass_mₑ": 2.6, "effective_density_of_conduction_states_at_300_K_per_cm3": 1e+20, "conduction_bottom_at": "zone-boundary point k = (0.5, 0, 0.5)", "distance_to_the_next_conduction_band_eV": 2.82, "hole_mass_mₑ": 1.1, "hole_masses_by_direction_mₑ": {"in the ab plane": 0.75, "along c": 13}, "hole_density_of_states_mass_mₑ": 2.4, "effective_density_of_valence_states_at_300_K_per_cm3": 9.4e+19, "valence_top_at": "Γ", "distance_to_the_next_valence_band_eV": 0.0}, "ground_state": {"method": "r²SCAN+rVV10", "program": "dft", "energy_above_hull_meV_per_atom": 0, "magnetic_order": "none"}, "notes_on_the_results": {"notes": ["Two bands meet at the valence top, to within 5 meV.", "The remaining notes are on the crystal's structure and ground state.", "At its size, the gap in r²SCAN+rVV10 is typically 20 to 40% too narrow, by our tests, and can be under half the real one."]}, "run_times": {"this_property": ["r²SCAN+rVV10 single point with band energies, 4 runs (5 atoms, 338 k-points): from 6 s (bands at 19 k-points) to 13 s (bands at 252 k-points) on 4 vCPUs (Intel Xeon), summing to 40 s.", "r²SCAN+rVV10 single point with band energies, 2 runs (5 atoms, 338 k-points, bands at 320 k-points): 6 to 11 s each on 16 vCPUs (Intel Xeon).", "BoltzTraP2, band interpolation and Boltzmann transport (5 atoms, 3 bands, 525 irreducible k-points): 52 s on 4 vCPUs (AMD EPYC).", "Together these used 11 vCPU-minutes."]}}